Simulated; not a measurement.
{"formula": "MnCu3Au12", "space_group": "P4/mmm", "property": "orbital make-up of the electronic states", "method": {"name": "r²SCAN, with Löwdin's projections of the states", "program": "our DFT code", "known_error": "In our tests on 61 crystals, our DFT code and VASP agreed within 0.05 eV on a centre and 1 point on a share nine times in ten, but another choice of orbitals often changes a share by 10 to 60% of itself, and typically moves a centre by 0.1 eV, or by 0.3 for an early metal's d and 0.7 for a metal's p."}, "notes": ["Our DFT code projects the states on free atoms' orbitals, made orthogonal by Löwdin's method, and our own script averages over energy, so counts and shares are approximate.", "A shell's centre is the mean energy of the middle 80% of its filled states, over all its element's atoms, and its marks are the means around their 10% and 90% points. Its count includes its share of the bonds, so a formally empty shell has one too.", "Energies are from the Fermi level, and states are counted down to −12 eV. A shell may have gaps between its marks, so its centre is a mean and needn't be a level. Weight in a distant band can pull a mark far out, and the centre too.", "Densities of states are of both spins, and are converged to about 5%, except beside narrow peaks and in dips. Those at the Fermi level are averaged over about 0.1 eV, so beside a steep edge they take in its tail.", "These states are calculated without spin–orbit coupling, which would split Au 5d.", "The remaining notes are on the crystal's structure and ground state.", "r²SCAN can give a metal moments that are too large, or that the real one lacks, and can choose the wrong order."], "caution": "Some of these results are doubtful; see the notes after them.", "values": {"filled_shells": {"Mn 3d": {"electrons_per_atom": 5.4, "centre_eV": -3.77, "lower_mark_eV": -5.9, "upper_mark_eV": -2.3}, "Cu 3d": {"electrons_per_atom": 9.8, "centre_eV": -2.29, "lower_mark_eV": -4.0, "upper_mark_eV": -1.7}, "Au 5d": {"electrons_per_atom": 9.7, "centre_eV": -4.7, "lower_mark_eV": -6.6, "upper_mark_eV": -2.5}}, "states_at_the_fermi_level_per_eV_per_atom": 0.3, "mean_states_per_eV_per_atom_in_ranges_from_the_fermi_level": {"−1.5 to 0 eV": 0.29, "−0.3 to 0 eV": 0.31, "0 to 0.3 eV": 0.32, "0 to 1.5 eV": 0.33}, "shares_at_the_fermi_level_percent": {"Au 5d": 26, "Mn 3d": 5, "Cu 3d": 4, "the rest": 64}, "states_at_the_fermi_level_per_eV_per_atom_of_its_element": {"Mn 3d": 0.26, "Cu 3d": 0.061, "Au 5d": 0.11}}, "structure": {"cell": {"a": 4.039, "c": 16.034}, "sites": [["Mn", "1a", 0, 0, 0], ["Cu", "1b", 0, 0, 0.5], ["Cu", "2g", 0, 0, 0.2538], ["Au", "1c", 0.5, 0.5, 0], ["Au", "1d", 0.5, 0.5, 0.5], ["Au", "2h", 0.5, 0.5, 0.2524], ["Au", "4i", 0, 0.5, 0.1281], ["Au", "4i", 0, 0.5, 0.3764]], "relaxed_in": "r²SCAN", "starting_structure": "a calculated one from the Alexandria database"}, "ground_state": {"method": "r²SCAN", "program": "our DFT code", "energy_above_hull_meV_per_atom": 24, "magnetic_order": "antiferromagnetic"}, "notes_on_the_results": {"notes": ["Within 1.5 eV of the Fermi level the density of states, per eV and atom and averaged over about 0.1 eV, is highest (0.38) at +1.35 eV. Within 1.5 eV of the Fermi level it is lowest (0.20) at −0.50 eV.", "The rest of the states lies in shells that aren't named, such as most elements' outer s, or in no orbital, as between the atoms. At the Fermi level it is so large that the named shells are a poor description. Most metals' empty p shells aren't projected on, so their neighbours' counts and shares take in part of that weight.", "The remaining notes are on the crystal's structure and ground state.", "In its magnetic order, a distortion strains the crystal by up to 0.6%, which is averaged out in the structure that is given."]}, "run_times": {"this_property": ["Our DFT code, r²SCAN single point with density of states (32 atoms, 225 k-points, 1,296-point k-mesh for the density of states, spin-polarised): 10 min on 16 vCPUs (Intel Xeon)."]}}